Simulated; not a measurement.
{"series": "Selective deposition: a molecule's loss from a layer of Hacac [acetylacetone (enol)] on bare W(110), by each co-reactant", "what_changes": "the co-reactant", "about": "These values are gathered from the members' own records, and the series may have further members that aren't given here. A pair of members is compared in the methods that have both. The methods disagree on it if two put it in opposite orders, each by more than any stated margin, and it's otherwise too close to tell if one is within that margin. Signs are counted likewise. A percentage is null where the mean size is within the margin. Agreement between methods doesn't show that they're right.", "quantities": [{"quantity": "the energy of the fastest reaction's top, from the reactants, in eV", "methods_and_checks": ["Each member is the first loss from one small, full layer, of a molecule from its better-held half (or of the nearest pairs, for a disulfide). A molecule's going back as it came is left out of the losses by heat. Which sorts were searched depends on what lies near those molecules, such as a proton of the face's, so a difference between members may be their packings' doing. A lower path, or another reaction altogether, may exist. Plane-wave PAW DFT on slabs in the DFT code. Learned potentials proposed the structures, r²SCAN+rVV10 converged them, and any other method is a single point on those. Energies have no zero-point terms. The fastest of the searched reactions is taken for each member, by transition-state theory at 250 °C and 10 Pa, so its sort can change along the series. No rate can exceed the gas's collisions with a site. A star marks what is bound to the surface, and an amorphous face is one small patch, whose sites may not be typical. A product can fall back until its by-product leaves, or until a further step uses it up, which is assumed to take a second. An H atom that splits off an arriving molecule on a metal is assumed not to return. This method's transition states missed our check against measurements: r²SCAN+rVV10 put 18 of 19, mostly of small molecules on silicon and metals, lower against the gas than experiments do, and was off by 0.38 eV on average (76% of their mean size, or 3.7 decades in a rate at 250 °C), and rev-vdW-DF2 by 0.30 eV (59%). A second check judged r²SCAN+rVV10's mean errors by pass marks that we fixed beforehand. Its measurements are mostly of small molecules, and its desorptions mostly of weakly bound ones, near 200 K. The 55 free-energy barriers to desorption from metals were 22% off, mostly too high, which passes, but is no better than guessing one value for all (rev-vdW-DF2 was 30% off, mostly too low, and misses). Without Au and Ag r²SCAN+rVV10's error is 32%, which would miss. The 31 on bare oxides and graphite were 18% off, which passes (rev-vdW-DF2 was 29% off, and misses). The 20 prefactors of desorption were 1.5 decades off, mostly too high, which only just passes, but is no better than guessing one value for all. The 16 free-energy barriers to a first reaction on metals were 26% off, mostly too low, which misses (rev-vdW-DF2 was 26% off, mostly too low, and misses). The 14 free-energy barriers to a layer's decomposition on metals were 51% off, mostly too high, which misses, and is no better than guessing one value for all (rev-vdW-DF2 was 50% off, and misses). The worst was four times too high, in a perfect layer that left its fragments no free site, and 3 more layers gave no value. The 10 chances that a precursor reacts at a collision were 4.2 decades off, too high in 8, which misses, and is no better than guessing one value for all (rev-vdW-DF2 was 4.0 decades off, too high in 8, and misses). About half of those references are our estimates from the dose that saturates a face, whereas the calculation is for its best site. The 12 chances that H₂ or CH₄ reacts at a collision with a metal were 1.6 decades off, too high in 12, which passes (rev-vdW-DF2 was 1.0 decades off, too high in 10, and passes). The 43 full layers' densities were 27% off, which misses. On metals the outcome was right for 42 of 43 molecules that react on heating, and 18 of 27 that leave whole, which misses. Another 5 of its slowest cases hadn't ended. No rate was checked for a precursor of Mo, Ru or Hf, on a native oxide, or for any precursor on a layer. These are calculated steps on ideal slabs, and no forecast of whether or where a film grows, even where the methods agree. A rule that we built on such steps called 22 of 50 published cases of selective deposition rightly (44%), where always saying “no selectivity” gets 25."], "members": [{"member": "H₂ [hydrogen]", "note": "C₅H₇O₂* + H₂ → Hacac + H*. In r²SCAN+rVV10 its products lie 1.85 eV above that top, which can matter more to its rate. Its cell is the wider one. The layer is crowded, in that its weakest molecule gains 0.5 eV less than a lone one in r²SCAN+rVV10. Any one molecule's loss can relieve that, so a fast loss may only thin the layer.", "r²SCAN+rVV10": 0.43, "rev-vdW-DF2": 0.52, "optB88-vdW": 0.63}, {"member": "NH₃ [ammonia]", "note": "C₅H₇O₂* + NH₃ → Hacac + NH₂*. In r²SCAN+rVV10 its products lie 1.49 eV above that top, which can matter more to its rate. Its cell is the wider one. The layer is crowded, in that its weakest molecule gains 0.5 eV less than a lone one in r²SCAN+rVV10. Any one molecule's loss can relieve that, so a fast loss may only thin the layer. ", "r²SCAN+rVV10": 0.49, "rev-vdW-DF2": 0.52, "optB88-vdW": 0.55}]}, {"quantity": "the fastest reaction's barrier from the bound molecule, in eV", "methods_and_checks": ["Each member is the first loss from one small, full layer, of a molecule from its better-held half (or of the nearest pairs, for a disulfide). A molecule's going back as it came is left out of the losses by heat. Which sorts were searched depends on what lies near those molecules, such as a proton of the face's, so a difference between members may be their packings' doing. A lower path, or another reaction altogether, may exist. Plane-wave PAW DFT on slabs in the DFT code. Learned potentials proposed the structures, r²SCAN+rVV10 converged them, and any other method is a single point on those. Energies have no zero-point terms. The fastest of the searched reactions is taken for each member, by transition-state theory at 250 °C and 10 Pa, so its sort can change along the series. No rate can exceed the gas's collisions with a site. A star marks what is bound to the surface, and an amorphous face is one small patch, whose sites may not be typical. A product can fall back until its by-product leaves, or until a further step uses it up, which is assumed to take a second. An H atom that splits off an arriving molecule on a metal is assumed not to return. This method's transition states missed our check against measurements: r²SCAN+rVV10 put 18 of 19, mostly of small molecules on silicon and metals, lower against the gas than experiments do, and was off by 0.38 eV on average (76% of their mean size, or 3.7 decades in a rate at 250 °C), and rev-vdW-DF2 by 0.30 eV (59%). A second check judged r²SCAN+rVV10's mean errors by pass marks that we fixed beforehand. Its measurements are mostly of small molecules, and its desorptions mostly of weakly bound ones, near 200 K. The 55 free-energy barriers to desorption from metals were 22% off, mostly too high, which passes, but is no better than guessing one value for all (rev-vdW-DF2 was 30% off, mostly too low, and misses). Without Au and Ag r²SCAN+rVV10's error is 32%, which would miss. The 31 on bare oxides and graphite were 18% off, which passes (rev-vdW-DF2 was 29% off, and misses). The 20 prefactors of desorption were 1.5 decades off, mostly too high, which only just passes, but is no better than guessing one value for all. The 16 free-energy barriers to a first reaction on metals were 26% off, mostly too low, which misses (rev-vdW-DF2 was 26% off, mostly too low, and misses). The 14 free-energy barriers to a layer's decomposition on metals were 51% off, mostly too high, which misses, and is no better than guessing one value for all (rev-vdW-DF2 was 50% off, and misses). The worst was four times too high, in a perfect layer that left its fragments no free site, and 3 more layers gave no value. The 10 chances that a precursor reacts at a collision were 4.2 decades off, too high in 8, which misses, and is no better than guessing one value for all (rev-vdW-DF2 was 4.0 decades off, too high in 8, and misses). About half of those references are our estimates from the dose that saturates a face, whereas the calculation is for its best site. The 12 chances that H₂ or CH₄ reacts at a collision with a metal were 1.6 decades off, too high in 12, which passes (rev-vdW-DF2 was 1.0 decades off, too high in 10, and passes). The 43 full layers' densities were 27% off, which misses. On metals the outcome was right for 42 of 43 molecules that react on heating, and 18 of 27 that leave whole, which misses. Another 5 of its slowest cases hadn't ended. No rate was checked for a precursor of Mo, Ru or Hf, on a native oxide, or for any precursor on a layer. These are calculated steps on ideal slabs, and no forecast of whether or where a film grows, even where the methods agree. A rule that we built on such steps called 22 of 50 published cases of selective deposition rightly (44%), where always saying “no selectivity” gets 25."], "members": [{"member": "H₂ [hydrogen]", "note": "C₅H₇O₂* + H₂ → Hacac + H*. In r²SCAN+rVV10 its products lie 1.85 eV above that top, which can matter more to its rate. Its cell is the wider one. The layer is crowded, in that its weakest molecule gains 0.5 eV less than a lone one in r²SCAN+rVV10. Any one molecule's loss can relieve that, so a fast loss may only thin the layer.", "r²SCAN+rVV10": 0.48, "rev-vdW-DF2": 0.57, "optB88-vdW": 0.7}, {"member": "NH₃ [ammonia]", "note": "C₅H₇O₂* + NH₃ → Hacac + NH₂*. In r²SCAN+rVV10 its products lie 1.49 eV above that top, which can matter more to its rate. Its cell is the wider one. The layer is crowded, in that its weakest molecule gains 0.5 eV less than a lone one in r²SCAN+rVV10. Any one molecule's loss can relieve that, so a fast loss may only thin the layer. ", "r²SCAN+rVV10": 0.93, "rev-vdW-DF2": 0.88, "optB88-vdW": 0.9}]}, {"quantity": "the fastest reaction's effective free-energy barrier G at 250 °C and 10 Pa, in eV, such that its rate for a site is (kT/h) exp(−G/kT)", "methods_and_checks": ["Each member is the first loss from one small, full layer, of a molecule from its better-held half (or of the nearest pairs, for a disulfide). A molecule's going back as it came is left out of the losses by heat. Which sorts were searched depends on what lies near those molecules, such as a proton of the face's, so a difference between members may be their packings' doing. A lower path, or another reaction altogether, may exist. Plane-wave PAW DFT on slabs in the DFT code. Learned potentials proposed the structures, r²SCAN+rVV10 converged them, and any other method is a single point on those. Energies have no zero-point terms. The fastest of the searched reactions is taken for each member, by transition-state theory at 250 °C and 10 Pa, so its sort can change along the series. No rate can exceed the gas's collisions with a site. A star marks what is bound to the surface, and an amorphous face is one small patch, whose sites may not be typical. A product can fall back until its by-product leaves, or until a further step uses it up, which is assumed to take a second. An H atom that splits off an arriving molecule on a metal is assumed not to return. This method's transition states missed our check against measurements: r²SCAN+rVV10 put 18 of 19, mostly of small molecules on silicon and metals, lower against the gas than experiments do, and was off by 0.38 eV on average (76% of their mean size, or 3.7 decades in a rate at 250 °C), and rev-vdW-DF2 by 0.30 eV (59%). A second check judged r²SCAN+rVV10's mean errors by pass marks that we fixed beforehand. Its measurements are mostly of small molecules, and its desorptions mostly of weakly bound ones, near 200 K. The 55 free-energy barriers to desorption from metals were 22% off, mostly too high, which passes, but is no better than guessing one value for all (rev-vdW-DF2 was 30% off, mostly too low, and misses). Without Au and Ag r²SCAN+rVV10's error is 32%, which would miss. The 31 on bare oxides and graphite were 18% off, which passes (rev-vdW-DF2 was 29% off, and misses). The 20 prefactors of desorption were 1.5 decades off, mostly too high, which only just passes, but is no better than guessing one value for all. The 16 free-energy barriers to a first reaction on metals were 26% off, mostly too low, which misses (rev-vdW-DF2 was 26% off, mostly too low, and misses). The 14 free-energy barriers to a layer's decomposition on metals were 51% off, mostly too high, which misses, and is no better than guessing one value for all (rev-vdW-DF2 was 50% off, and misses). The worst was four times too high, in a perfect layer that left its fragments no free site, and 3 more layers gave no value. The 10 chances that a precursor reacts at a collision were 4.2 decades off, too high in 8, which misses, and is no better than guessing one value for all (rev-vdW-DF2 was 4.0 decades off, too high in 8, and misses). About half of those references are our estimates from the dose that saturates a face, whereas the calculation is for its best site. The 12 chances that H₂ or CH₄ reacts at a collision with a metal were 1.6 decades off, too high in 12, which passes (rev-vdW-DF2 was 1.0 decades off, too high in 10, and passes). The 43 full layers' densities were 27% off, which misses. On metals the outcome was right for 42 of 43 molecules that react on heating, and 18 of 27 that leave whole, which misses. Another 5 of its slowest cases hadn't ended. No rate was checked for a precursor of Mo, Ru or Hf, on a native oxide, or for any precursor on a layer. These are calculated steps on ideal slabs, and no forecast of whether or where a film grows, even where the methods agree. A rule that we built on such steps called 22 of 50 published cases of selective deposition rightly (44%), where always saying “no selectivity” gets 25."], "members": [{"member": "H₂ [hydrogen]", "note": "C₅H₇O₂* + H₂ → Hacac + H*. In r²SCAN+rVV10 its products lie 1.85 eV above that top, which can matter more to its rate. In r²SCAN+rVV10 that rate is 10^-14.3 s⁻¹. Its cell is the wider one. The layer is crowded, in that its weakest molecule gains 0.5 eV less than a lone one in r²SCAN+rVV10. Any one molecule's loss can relieve that, so a fast loss may only thin the layer.", "r²SCAN+rVV10": 2.84, "rev-vdW-DF2": 2.49, "optB88-vdW": 2.55}, {"member": "NH₃ [ammonia]", "note": "C₅H₇O₂* + NH₃ → Hacac + NH₂*. In r²SCAN+rVV10 its products lie 1.49 eV above that top, which can matter more to its rate. In r²SCAN+rVV10 that rate is 10^-11.3 s⁻¹. Its cell is the wider one. The layer is crowded, in that its weakest molecule gains 0.5 eV less than a lone one in r²SCAN+rVV10. Any one molecule's loss can relieve that, so a fast loss may only thin the layer. ", "r²SCAN+rVV10": 2.53, "rev-vdW-DF2": 2.22, "optB88-vdW": 2.25}]}]}